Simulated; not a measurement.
{"formula": "Cr3NiP4", "space_group": "Pm", "property": "magnetic moments under pressure", "method": {"name": "r²SCAN, from cells of slightly less and more volume with the shape and atoms relaxed, at 0 K", "program": "dft", "known_error": "In our tests of r²SCAN on three strongly magnetic metals, the net moment's fall with pressure was within 12% of the measured one in two of them, but three times too small in YFe₂, and in 29 crystals whose d ln m/d ln V was 1 or more, another meta-GGA found no magnetic order in half, and typically differed by a factor of two in the rest."}, "notes": ["r²SCAN can give V, Cr or Mn moments that are too large, or that the real metal lacks, and may then make it far too soft. In one test, on ten metals in which a third or more of the atoms were of those elements and had at least 1 μB, three bulk moduli were 24 to 43% below the measured ones, and the rest within 18%.", "The remaining notes are on the crystal's structure and ground state.", "r²SCAN puts the magnetic metals Cr, Fe and Co too low in energy beside many of their compounds, so one that has been made can seem unstable, most of all where that element is among its competing phases.", "r²SCAN can give a metal moments that are too large, or that the real one lacks, and can choose the wrong order."], "caution": "The crystal's structure or ground state is in some doubt; see the notes after the results.", "values": {"log_moment_slope_with_log_volume": 3.11, "hydrostatic_bulk_modulus_GPa": 104}, "structure": {"cell": {"a": 5.313, "b": 3.183, "c": 5.991, "beta": 90.4}, "sites": [["Cr", "1a", 0, 0, 0], ["Cr", "1a", 0.4956, 0, 0.9127], ["Cr", "1b", 0.0069, 0.5, 0.4043], ["Ni", "1b", 0.502, 0.5, 0.5016], ["P", "1a", 0.3104, 0, 0.2708], ["P", "1a", 0.8023, 0, 0.6329], ["P", "1b", 0.189, 0.5, 0.7671], ["P", "1b", 0.7014, 0.5, 0.1341]], "relaxed_in": "r²SCAN", "starting_structure": "a calculated one from the Materials Project"}, "ground_state": {"method": "r²SCAN", "program": "dft", "energy_above_hull_meV_per_atom": 54, "magnetic_order": "antiferromagnetic"}, "notes_on_the_results": {"notes": ["With 2% less and more volume (steps of 0.02 in ln V), and the shape and atoms relaxed, in the same magnetic order, the pressure changes by +2.22 and −1.96 GPa, which is a bulk modulus of 104 GPa. Each 1% of volume changes a by 0.24%, b by 0.56% and c by 0.20%, and the angles too.", "The integral of the spin density's size, which is 0.79 μB per atom, changes by −6.34% when squeezed and by +6.10% when stretched, so d ln m/d ln V is 3.11.", "The remaining notes are on the crystal's structure and ground state.", "In its magnetic order, a distortion strains the crystal by up to 0.4% and shifts atoms by up to 0.03 Å, which is averaged out in the structure that is given."]}, "run_times": {"this_property": ["r²SCAN relaxation in a fixed cell, 9 runs (16 atoms, 420 k-points, spin-polarised): from 66 s (2 steps) to 2.7 min (5 steps) on 16 vCPUs (AMD EPYC), summing to 18 min."]}}